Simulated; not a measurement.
{"formula": "La2Ni4AuGe3", "space_group": "P-4m2", "property": "Bader charges", "method": {"name": "r²SCAN, with Bader's analysis of the density", "program": "our DFT code", "known_error": "In our tests on over 100 crystals, our DFT code's and VASP's mean charges of an element differed by 0.01 e in the median, and by about 0.3 e at most, in perchlorates, where our DFT code's match a calculation with all the electrons."}, "notes": ["Sites are numbered by element in the order of the structure's list, and are given only where an element's atoms differ by 0.05 e or more.", "A Bader charge is not an oxidation state: in a salt it's usually smaller, and in an alloy it also counts how the atoms share the space.", "Our own script averages the atoms' charges, and gives any maximum of the density on a bond between two like atoms of a non-metal or metalloid to those atoms.", "Electrons between the atoms, as in an electride, count as an atom's unless the density has a maximum there.", "The values leave out spin–orbit coupling."], "structure": {"cell": {"a": 4.249, "c": 9.689}, "sites": [["La", "2g", 0, 0.5, 0.2467], ["Ni", "1a", 0, 0, 0], ["Ni", "1b", 0.5, 0.5, 0], ["Ni", "2g", 0, 0.5, 0.6379], ["Au", "1c", 0.5, 0.5, 0.5], ["Ge", "1d", 0, 0, 0.5], ["Ge", "2g", 0, 0.5, 0.8815]], "relaxed_in": "r²SCAN", "starting_structure": "a calculated one from the Alexandria database"}, "values": {"mean_charges_e": {"La": 1.58, "Ni": -0.32, "Au": -0.76, "Ge": -0.38}, "charges_of_unlike_sites_e": {"Ge1": -0.28, "Ge2": -0.43}, "mean_basin_volumes_Å3": {"La": 20.6, "Ni": 14.5, "Au": 21.1, "Ge": 18.3}}, "ground_state": {"method": "r²SCAN", "program": "our DFT code", "energy_above_hull_meV_per_atom": 48, "magnetic_order": "none"}, "run_times": {"this_property": ["Our DFT code, r²SCAN single point with Bader charges (10 atoms, 486 k-points): 74 s on 4 vCPUs (Intel Xeon)."]}}